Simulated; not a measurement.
{"step": "Ir(MeCp)(cod)* + O* → Ir(MeCp)* + cyclo[CH(O)CH2CH2CHCHCH2CH2CH]*", "abbreviations": {"MeCp": "methylcyclopentadienyl, C6H7", "cod": "1,5-cyclooctadiene, C8H12"}, "face": "Ir(100)", "about": "Part of a network of reactions for the thermal atomic layer deposition of Ir on itself. The slab was cut from the crystal at rev-vdW-DF2's lattice (a = 3.859 Å), and is 7.7 Å thick, with its lowest 60% of atoms held. In rev-vdW-DF2 its surface energy is 22% above that of the lowest face that was tried, (111). In rev-vdW-DF2's tests of this slab with Cl, CO and an adatom, a finer k-mesh than the energies' moved an energy of adsorption by up to 0.009 eV (0.5%), a wider cell (where the site was the same) by 0.02 eV (0.9%), and more held layers by 0.06 eV (3.3%), where the percentages are of those energies' mean size. This face is as it was cut. A real clean Ir(100) takes on a denser, nearly hexagonal top layer, which many adsorbates undo, and which wasn't calculated.", "method": "Plane-wave PAW DFT in our DFT code. rev-vdW-DF2 made the structures and vibrations, from starts that learned potentials proposed, and r²SCAN+rVV10, optB88-vdW and RPBE are single points on those structures. optB88-vdW is close kin to rev-vdW-DF2, so their agreement shows little, and RPBE has no dispersion, so it binds large fragments too weakly. A star marks what is adsorbed. Each fragment is alone in its cell on a clean face, where a film that grows is crowded and rough. Energies are electronic, with no zero-point energy unless they say so. The slab is Ir125, with its lowest 75 atoms held, in a cell of 1.86 nm² by 30 Å, with a dipole correction. Its k-mesh is 2×2 shifted for structures and 3×3 shifted for energies, which are extrapolated from a Gaussian smearing of 0.2 eV. Each energy had a search for lower electronic states. rev-vdW-DF2's also tested for a magnet, and the other methods have spin only where it found one. Wavenumbers are with the slab held still, so by the reduced mass the stretch of a bond to one of its atoms is too low, by up to about half where that atom is much the lighter. Reactants and products are each at their lowest found, and apart, from runs that aren't among those timed here. For a metal complex that any cycle doses, a whole silane, H2, O2, O3 and N2O, that is only among the forms in which it lands from the gas. Atoms count as bonded within 1.22 times the sum of their covalent radii plus 0.1 Å, and hollows of different stacking aren't told apart.", "search": "The learned potential PET-MAD began 64 scans, and refined the lowest, which it also tried at 24 other places. Another learned potential climbed from 32 copies of the lowest tops. DFT tried 1 of the lowest paths, and a lower one may exist. Moves between sites and conformers are taken to be faster than the step. One calculator jumped between all these structures, which is the likely cause of any warning on its trajectory's energy.", "known_errors": ["Against 15 barriers of small molecules on Ru, Rh, Ir and NiAl, derived from measurements (three are those of functionals that match molecular beams, one of them RPBE), the mean absolute error was 0.41 eV (46% of the mean size) in rev-vdW-DF2, 0.50 (55%) in r²SCAN+rVV10, 0.35 (39%) in optB88-vdW and 0.16 (18%) in RPBE. On average rev-vdW-DF2 put the 7 from the gas 0.56 eV (77%) too low, the 5 splittings on the surface 0.29 eV (31%) too low and the 3 recombinations 0.28 eV (22%) too high. In rev-vdW-DF2, 29 differences between them of over 0.2 eV (0.87 on average) were 58% off, and 86% had the right sign. So rev-vdW-DF2 missed our pass mark (0.2 eV and 25%, with differences under 50% off and 85% right in sign). RPBE met it. Trends between faces are barely tested. No measured case had a halogen, a precursor or a large ligand, or was on Mo or a silicide.", "In all 26 whole reactions that were checked against tabulated enthalpies (of metal halides, carbonyls and RuO₄), all four methods put the way from the gaseous precursor to the film too far uphill, by a mean 1.6 to 1.9 eV a molecule (47% to 57% of the mean size). Their spread doesn't show this error, and how it's shared among the steps is unknown.", "A random 162 steps were searched again on PET-MAD alone, about three times as hard and from another seed. In rev-vdW-DF2 its top was over 0.1 eV lower (about 14% of a typical barrier) in 24, and that much higher in 11. Only 10 of the lower ones were converged saddles that lead to the products, and those were at most 0.5 eV lower.", "As a test of the program alone, VASP made r²SCAN+rVV10 single points on the same structures for 1099 steps of smaller fragments without spin. Its barriers differed from our DFT code's by a mean 0.004 eV (0.6% of their mean size), and by at most 0.03."], "outcome": "On the lowest proposed path DFT couldn't converge this step's saddle, so the barrier is only an estimate, which may be too high or too low. The top is no stationary point: DFT relaxed it with its reacting coordinates held where PET-MAD's path was highest, and with springs on any other bond within the adsorbate that was about to part. Its distances from the slab were held too, as a first relaxation slid away from that point or was otherwise unsound. ", "reaction_energy_eV": {"rev-vdW-DF2": -2.99, "r²SCAN+rVV10": -3.48, "optB88-vdW": -2.86, "RPBE": -2.05, "range": "1.43 eV, 50% of their mean size (0.62 eV without RPBE)", "signs": "agree"}, "in_rev-vdW-DF2": {"apart": {"Ir(MeCp)(cod)*": "C to 1 Ir (×3)", "O*": "O to 2 Ir", "Ir(MeCp)*": "Ir to 4 Ir", "cyclo[CH(O)CH2CH2CHCHCH2CH2CH]*": "O to 2 Ir; C to 1 Ir (×2); C to 2 Ir; H to 1 Ir"}, "at_the_top": {"bonds_to_the_slab_Å": {"H18–Ir(s)": [1.89], "O35–Ir(s)": [1.93, 1.93]}, "own_bonds_Å": {"Ir1–C6": 2.23, "C2–C6": 1.49, "Ir1–C7": 2.16, "C6–C7": 1.44, "Ir1–C9": 2.18, "C7–C9": 1.47, "Ir1–C11": 2.25, "C9–C11": 1.44, "Ir1–C13": 2.17, "C6–C13": 1.45, "C11–C13": 1.44, "Ir1–C15": 2.08, "Ir1–C17": 2.06, "C15–C17": 1.43, "C17–H18": 1.19, "C17–C19": 1.51, "C19–C22": 1.54, "C22–C25": 1.5, "C25–C27": 1.34, "C27–C29": 1.5, "C15–C32": 1.51, "C29–C32": 1.54}, "bader_charge_e": -0.27, "bader_charges_e": {"Ir1": 0.49, "C2": 0.04, "C6": -0.05, "C7": -0.08, "C9": -0.07, "C11": -0.07, "C13": -0.1, "C15": -0.16, "C17": -0.19, "C19": 0.06, "C22": 0.05, "C25": -0.04, "C27": -0.04, "C29": 0.06, "C32": 0.07, "O35": -0.77}, "work_function_eV": {"clean": 5.81, "with_it": 4.56}, "d_band_centre_of_the_bonded_atoms_when_clean_eV": -2.03, "largest_move_of_a_slab_atom_Å": 0.16}}, "notes": ["Ir(MeCp)(cod)* is taken as it lands from the gas, with no full bond from its Ir to the slab. A form with one may be much lower, and may be the one in which it lands on another face.", "Whatever has over nine atoms other than H is in a wider cell than the rest. Each energy is taken against its own cell's clean slab.", "Past the top further bonds part, to give Ir(MeCp)* + cyclo[CCH(O)CH2CH2CHCHCH2CH2]* + H*, so the path doesn't end at the equation's products, and any backward rate follows only from detailed balance."], "run_times": ["a search for a fragment's poses with the learned potential PET-MAD (159 atoms): 2,670 s on 16 vCPUs (Intel Xeon).", "a search for a step's saddles with the learned potential PET-MAD (160 atoms): 8,923 s on 16 vCPUs (AMD EPYC).", "rev-vdW-DF2 search for a saddle and its ends in our DFT code, with the learned potential PET-MAD choosing the steps, 2 runs (160 atoms): 23,902 to 28,556 s each on 16 vCPUs (Intel Xeon).", "rev-vdW-DF2 relaxation of a slab in our DFT code (125 atoms): 186 s on 16 vCPUs (Intel Xeon).", "a run of our DFT code that needed more memory, 2 runs (125 to 160 atoms): 231 to 383 s each on 16 vCPUs (AMD EPYC, Intel Xeon).", "rev-vdW-DF2 single point on a slab in our DFT code, with a search for lower electronic states, 2 runs (125 to 160 atoms): 628 to 959 s each on 32 vCPUs (AMD EPYC).", "r²SCAN+rVV10 single point on a slab in our DFT code, with a search for lower electronic states, 2 runs (125 to 160 atoms): 902 to 1,051 s each on 16 vCPUs (Intel Xeon).", "optB88-vdW single point on a slab in our DFT code, with a search for lower electronic states, 2 runs (125 to 160 atoms): 213 to 286 s each on 16 vCPUs (AMD EPYC).", "RPBE single point on a slab in our DFT code, with a search for lower electronic states, 2 runs (125 to 160 atoms): 152 to 246 s each on 16 vCPUs (AMD EPYC).", "rev-vdW-DF2 single point on a slab in our DFT code, with a search for lower electronic states (125 atoms): 294 s on 16 vCPUs (Intel Xeon).", "searches for saddles and their ends with a learned potential, and not DFT (160 atoms): 36 s on one shared H100.", "rev-vdW-DF2 relaxation of a held top in our DFT code, with the learned potential PET-MAD choosing the steps (160 atoms): 1,152 s on 16 vCPUs (Intel Xeon).", "rev-vdW-DF2 force constants of an adsorbate by finite differences in our DFT code, 6 runs (160 atoms): 1,823 to 7,170 s each on 16 vCPUs (AMD EPYC, Intel Xeon)."]}